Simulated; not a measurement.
{"formula": "AgPtF6", "space_group": "C2/m", "property": "effective masses", "method": {"name": "r²SCAN without spin–orbit coupling or phonons, as the bare bands' conductivity masses, averaged over each edge's carriers at 300 K", "program": "The DFT code and BoltzTraP2 26.3.1"}, "notes": ["A carrier's mass is the harmonic mean over directions.", "The distance to the next band is the least at one k-point, among the states within 0.1 eV of the edge.", "Spin–orbit coupling on its heavy atoms can change the masses markedly.", "The moments are held in their order, which a real crystal may have lost at 300 K. Another order, even of nearly the same energy, can halve or double a heavy mass.", "Values are capped at 50 mₑ. A heavier mass is only rough, and the interpolation's noise can make it far too light.", "The remaining notes are on the crystal's structure and ground state.", "r²SCAN can choose the wrong magnetic order, or give one to a crystal that really has none."], "caution": "Some of these results are doubtful; see the notes after them.", "values": {"electron_mass_mₑ": 6.5, "electron_masses_by_direction_mₑ": {"along c": 2.9, "along b": 9.8, "normal to the bc plane": "over 50"}, "electron_density_of_states_mass_mₑ": 7.8, "effective_density_of_conduction_states_at_300_K_per_cm3": 5.4e+20, "distance_to_the_next_conduction_band_of_its_spin_eV": 2.23, "hole_mass_mₑ": 4.1, "hole_masses_by_direction_mₑ": {"at 16° from a": 2.2, "along b": 6.1, "at 16° from the normal to the ab plane": 9.6}, "hole_density_of_states_mass_mₑ": 4.9, "effective_density_of_valence_states_at_300_K_per_cm3": 2.7e+20, "distance_to_the_next_valence_band_of_its_spin_eV": 0.08}, "structure": {"cell": {"a": 10.354, "b": 5.65, "c": 5.107, "beta": 127.9}, "sites": [["Ag", "2a", 0, 0, 0], ["Pt", "2d", 0, 0.5, 0.5], ["F", "4i", 0.3031, 0, 0.4629], ["F", "8j", 0.0895, 0.2562, 0.8353]], "relaxed_in": "r²SCAN", "starting_structure": "a calculated one from the Alexandria database"}, "ground_state": {"method": "r²SCAN", "program": "dft", "energy_above_hull_meV_per_atom": 25, "magnetic_order": "antiferromagnetic"}, "notes_on_the_results": {"notes": ["Electrons: 2.86 mₑ along c, 9.75 along b and 100 normal to the bc plane, with a harmonic mean of 6.49. Their density-of-states mass, with all bands and valleys, is 7.77 mₑ. At the edge's own wavevector, the next band of its spin lies 2.41 eV higher. Among the states within 0.1 eV of the edge, that vertical distance falls to about 2.23 eV.", "HSE06 puts a band edge in another valley, so the masses may differ from these.", "The gap of these bands, 0.33 eV, is well under HSE06's, 1.53, so their edges may be other states than the real ones, or have other shapes.", "The magnetic cell is twice as large as the crystal's primitive cell. That folds the bands, so the next band can be the same one, brought from another wavevector.", "The remaining notes are on the crystal's structure and ground state.", "The crystal's relaxation moved far from the starting structure.", "The crystal lies 25 meV per atom above another structure of this formula, one built by analogy with a form of CuPtF₆, in space group P-1.", "Without a U, the gap in r²SCAN of a compound with moments on an open d shell can be several times too narrow."], "on_the_method": {"known_error": "We have no test on magnets or on bands as narrow as its electrons' and holes', whose masses depend strongly on the functional, and whose real carriers often hop as small polarons."}}, "run_times": {"this_property": ["r²SCAN single point with band energies, 5 runs (16 atoms, 160 k-points, spin-polarised): from 17 s (bands at 73 k-points) to 44 s (bands at 320 k-points) on 16 vCPUs (AMD EPYC), summing to 2.6 min.", "BoltzTraP2, band interpolation and Boltzmann transport (16 atoms, 12 bands, 396 irreducible k-points): 10 s on 4 vCPUs (AMD EPYC).", "Together these used 42 vCPU-minutes."]}}